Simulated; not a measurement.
{"material": "Fm-3m Co₂MnGe(111) on P6₃/mmc Tc(0001)", "family": "joints between two conductors", "design": {"substrate": "Tc", "film": "Co2MnGe", "fit": 1}, "method": "One abrupt interface between two stoichiometric slabs in vacuum, at 0 K, with the film strained to the substrate. Indices are on the axes of each space group's standard setting. Each crystal was relaxed beforehand in r²SCAN+rVV10 in VASP. The learned potential PET-MAD ranked its faces and endings, and with D3 chose the arrangement, and but for magnetic metals and some other magnets set the film's thinning and inner displacements and each slab's far face, which DFT holds as they are. r²SCAN+rVV10 in our DFT code (PAW, 480 eV, dipole correction) relaxed up to 6 Å on each side of the interface, and the same atoms of each slab alone, for up to three pairs of endings. The values are those of the pair with the highest work of separation less the cost of its two cuts, which is the potential's less what the bare slabs gain in DFT.", "check_against_measurements": {"summary": "The works were compared with published values for 30 pairs. The 6 pairs of solid elements, whose values rest on estimated surface energies, were 0.27 J/m² off (root mean square), but the 24 of a metal on a carbide, nitride or boride, mostly measured as liquid drops and then raised by 28% (the median by which the solid metals' calculated surface energies exceed their liquids' measured surface tensions), were 1.3 J/m² too high on average, and their differences hardly beat predicting none (1.15 against 1.26 J/m²). The work functions of 41 faces, nearly all of elements, were 0.31 eV off, and 0.11 eV too low on average. Works between other compounds, and the distance, are unchecked. About a fifth of the library was added after this comparison: most of its magnets, ordered alloys and semimetals, every crystal of over 24 atoms, and those with Pr, Nd or a noble gas.", "properties": {"work of separation": {"bar": "missed, with an error in a change of 1.18 J/m², against a bar of 0.45 and 1.44 for predicting no change", "least_change_taken_as_resolved": "1.45 J/m²"}, "contact potential": {"bar": "missed, with an error in a change of 0.41 eV, against a bar of 0.30 and 0.82 for predicting no change", "least_change_taken_as_resolved": "0.45 eV"}}}, "warnings": ["r²SCAN often makes a magnetic metal's moments too large, as it may Co₂MnGe's.", "Nothing tests how far the two crystals would react in time, or whether this interface could be grown. Other faces, endings or oxygen contents can give very different values."], "substrate": {"formula": "Tc", "space_group": "P6_3/mmc", "lattice_lengths_A": [2.733, 2.733, 4.377], "face": "(0001)", "cells_in_the_ending": 1, "outer_planes_before_relaxing": "Tc, Tc at 2.2 Å", "bare_work_function_eV": 4.77}, "film": {"formula": "Co2MnGe", "space_group": "Fm-3m", "lattice_lengths_A": [5.669, 5.669, 5.669], "face": "(111)", "cells_in_the_ending": 1, "outer_planes_before_relaxing": "Co, Mn at 0.8 Å, Co at 1.6 Å, Ge at 2.5 Å", "on_the_relaxed_bare_face": "each element's outermost atom lies at a depth of 0.0 Å for Co, 0.7 Å for Mn and 2.3 Å for Ge", "note": "The lattice lengths are the unstrained crystal's, and the bare levels the strained film's.", "bare_work_function_eV": 4.26}, "fit": "3 cells of Co₂MnGe(111) on 7 of Tc(0001), with [11-2] along [5-4-10], in 45.3 Å² and 90 atoms; the film is strained by +4.2% and +4.2% in the plane and −4.6% along its normal", "values": {"work_of_separation_J_per_m2": 4.7, "shortest_distance_across_A": 2.34, "contact_potential_eV": -0.51}, "standard_errors": {}, "definitions": {"work_of_separation_J_per_m2": "The energy to part the interface into two relaxed slabs, with the film still strained.", "shortest_distance_across_A": "The shortest distance between an atom of the substrate and one of the film.", "contact_potential_eV": "The film's work function less the substrate's, on the bare faces that join."}, "search": ["the learned potential PET-MAD, with D3's dispersion, relaxed 32 placings of 2 pairs of endings, and has a work of separation of 5.10 J/m² for this one", "Tc ends, before relaxing and in one cell of its face, in Tc, Tc at 2.2 Å", "Co₂MnGe ends, before relaxing and in one cell of its face, in Co, Mn at 0.8 Å, Co at 1.6 Å, Ge at 2.5 Å", "the potential has no spin, and was given Ni in place of Co and Cr in place of Mn", "in the search, magnetic Co₂MnGe kept its bulk's structure throughout"], "other_endings": ["in the same DFT with Co₂MnGe ending in Ge, Co at 0.8 Å, Mn at 1.6 Å, Co at 2.5 Å, which ranks 0.81 J/m² behind: contact potential +0.52 eV and work of separation 3.90 J/m², with a bare work function of 5.29 eV for Co₂MnGe and Ge–Tc nearest across (its joined cell's furthest atom, of Tc, moved 0.42 Å)"], "bonding": "shortest distance across 2.34 Å (Co–Tc, the film's atom first); contacts within 1.17 times their covalent radii and 0.7 Å of both atoms' shortest: Co–Tc 28.7 per nm² at 2.34–2.90 Å, Mn–Tc 19.9 per nm² at 2.64–2.99 Å", "magnetism": ["bulk Co₂MnGe is ferromagnetic, with 1.0 µB on Co and 3.2 µB on Mn and 5.0 µB for each formula unit, which came lowest from 10 collinear starts in VASP's r²SCAN before it was relaxed, by 159 meV for each magnetic atom; longer and non-collinear orders weren't tried, and the real crystal's may differ", "in our DFT code's spheres, which differ from VASP's, its magnetic atoms nearest the interface have 3.3 µB on Mn and 1.3 µB on Co, against 3.4 µB on Mn and 1.7 µB on Co at the bare face; inside the slab they have 3.2 µB on Mn and 1.0 µB on Co", "with spins started as in the bulk, the joined cell has 65.2 µB, and its parts 66.3"], "moments_of_the_structures_atoms_bohr_magnetons": [-0.02, -0.01, 0.0, 0.0, -0.02, 0.02, -0.0, -0.01, -0.0, 0.0, 0.02, 0.02, 0.0, -0.0, 0.01, -0.0, -0.05, -0.09, -0.0, -0.01, 0.01, -0.01, -0.05, 0.13, -0.0, 0.0, -0.0, -0.0, 0.02, -0.09, 0.0, -0.0, 0.01, 0.0, -0.05, 0.02, -0.0, 0.0, -0.0, -0.0, 0.02, -0.09, -0.09, 1.19, 3.28, 1.14, -0.04, 1.06, 3.2, 0.99, -0.04, 1.12, 3.39, 1.21, -0.03, 1.97, 3.3, 1.32, -0.09, 1.19, 3.28, 1.14, -0.04, 1.06, 3.2, 1.01, -0.04, 1.12, 3.28, 1.2, -0.03, 1.45, 3.3, 1.32, -0.09, 1.19, 3.28, 1.14, -0.04, 1.06, 3.2, 0.99, -0.04, 1.12, 3.29, 1.2, -0.03, 1.45, 3.3, 1.32], "structure": {"cell_A": [[-1.367, 7.101, 0.0], [-5.467, -4.734, 0.0], [0.0, 0.0, 38.4]], "symbols": "Tc Tc Tc Tc Tc Tc Tc Tc Tc Tc Tc Tc Tc Tc Tc Tc Tc Tc Tc Tc Tc Tc Tc Tc Tc Tc Tc Tc Tc Tc Tc Tc Tc Tc Tc Tc Tc Tc Tc Tc Tc Tc Ge Co Mn Co Ge Co Mn Co Ge Co Mn Co Ge Co Mn Co Ge Co Mn Co Ge Co Mn Co Ge Co Mn Co Ge Co Mn Co Ge Co Mn Co Ge Co Mn Co Ge Co Mn Co Ge Co Mn Co", "substrate_atoms": 42, "positions_from_the_learned_potential_A": [[-4.09, -0.79, 7.05], [-2.73, -1.57, 9.14], [-4.1, -0.79, 11.35], [-2.69, -1.62, 13.52], [-4.1, -0.8, 15.51], [-2.87, -1.62, 17.65], [-5.46, 1.58, 7.05], [-4.09, 0.8, 9.14], [-5.47, 1.58, 11.35], [-4.09, 0.84, 13.53], [-5.5, 1.57, 15.71], [-4.0, 0.73, 17.61], [-2.73, 1.58, 7.05], [-1.36, 0.8, 9.14], [-2.73, 1.58, 11.35], [-1.38, 0.77, 13.53], [-2.62, 1.64, 15.75], [-1.42, 0.67, 18.1], [-4.09, 3.95, 7.05], [-2.73, 3.16, 9.14], [-4.1, 3.94, 11.35], [-2.74, 3.16, 13.48], [-4.11, 3.82, 15.79], [-2.73, 3.15, 18.42], [-5.46, -3.15, 7.05], [-5.46, 3.16, 9.14], [-5.47, -3.16, 11.35], [-5.47, 3.18, 13.53], [-5.46, -3.18, 15.72], [-5.54, 3.26, 18.1], [-1.36, 3.95, 7.05], [-5.46, -1.57, 9.14], [-1.37, 3.94, 11.35], [-5.52, -1.59, 13.52], [-1.48, 4.01, 15.75], [-5.47, -1.45, 17.62], [-1.36, -0.79, 7.05], [-1.36, 5.53, 9.14], [-1.37, -0.79, 11.35], [-1.35, 5.52, 13.52], [-1.36, -0.77, 15.74], [-1.22, 5.53, 18.11], [-3.17, 5.52, 31.35], [-6.81, 2.36, 30.57], [-2.26, 0.79, 29.79], [-3.17, 5.52, 29.01], [-6.81, 2.36, 28.23], [-2.26, 0.79, 27.45], [-3.17, 5.52, 26.67], [-6.81, 2.36, 25.89], [-2.26, 0.79, 25.11], [-3.17, 5.52, 24.33], [-6.81, 2.36, 23.54], [-2.26, 0.79, 22.76], [-3.17, 5.52, 21.98], [-6.81, 2.36, 21.2], [-2.26, 0.79, 20.42], [-3.17, 5.52, 19.64], [-4.54, 1.57, 31.35], [-2.71, 3.15, 30.57], [-4.99, 3.94, 29.79], [-4.54, 1.57, 29.01], [-2.71, 3.15, 28.23], [-4.99, 3.94, 27.45], [-4.54, 1.57, 26.67], [-2.71, 3.15, 25.89], [-4.99, 3.94, 25.11], [-4.54, 1.57, 24.33], [-2.71, 3.15, 23.54], [-4.99, 3.94, 22.76], [-4.54, 1.57, 21.98], [-2.71, 3.15, 21.2], [-4.99, 3.94, 20.42], [-4.54, 1.57, 19.64], [-5.9, -2.37, 31.35], [-4.08, -0.79, 30.57], [-6.36, -0.0, 29.79], [-5.9, -2.37, 29.01], [-4.08, -0.79, 28.23], [-6.36, -0.0, 27.45], [-5.9, -2.37, 26.67], [-4.08, -0.79, 25.89], [-6.36, -0.0, 25.11], [-5.9, -2.37, 24.33], [-4.08, -0.79, 23.54], [-6.36, -0.0, 22.76], [-5.9, -2.37, 21.98], [-4.08, -0.79, 21.2], [-6.36, -0.0, 20.42], [-5.9, -2.37, 19.64]], "relaxed_positions_A": [[-4.09, -0.79, 7.05], [-2.73, -1.57, 9.14], [-4.1, -0.79, 11.35], [-2.73, -1.6, 13.47], [-4.09, -0.8, 15.61], [-2.82, -1.59, 17.77], [-5.46, 1.58, 7.05], [-4.09, 0.8, 9.14], [-5.47, 1.58, 11.35], [-4.09, 0.8, 13.47], [-5.46, 1.56, 15.71], [-4.04, 0.7, 17.77], [-2.73, 1.58, 7.05], [-1.36, 0.8, 9.14], [-2.73, 1.58, 11.35], [-1.38, 0.78, 13.49], [-2.71, 1.63, 15.81], [-1.35, 0.74, 17.82], [-4.09, 3.95, 7.05], [-2.73, 3.16, 9.14], [-4.1, 3.94, 11.35], [-2.73, 3.15, 13.45], [-4.05, 3.9, 15.81], [-2.73, 3.15, 18.29], [-5.46, -3.15, 7.05], [-5.46, 3.16, 9.14], [-5.47, -3.16, 11.35], [-5.47, 3.16, 13.49], [-5.44, -3.16, 15.71], [-5.5, 3.17, 17.81], [-1.36, 3.95, 7.05], [-5.46, -1.57, 9.14], [-1.37, 3.94, 11.35], [-5.48, -1.58, 13.47], [-1.41, 3.92, 15.81], [-5.42, -1.5, 17.77], [-1.36, -0.79, 7.05], [-1.36, 5.53, 9.14], [-1.37, -0.79, 11.35], [-1.37, 5.52, 13.49], [-1.36, -0.78, 15.71], [-1.33, 5.54, 17.82], [-3.18, 5.51, 31.37], [-6.82, 2.36, 30.59], [-2.27, 0.78, 29.81], [-3.18, 5.51, 29.03], [-6.82, 2.36, 28.25], [-2.27, 0.78, 27.47], [-3.18, 5.51, 26.69], [-6.82, 2.36, 25.91], [-2.27, 0.78, 25.12], [-3.18, 5.52, 24.3], [-6.83, 2.36, 23.41], [-2.27, 0.78, 22.67], [-3.22, 5.49, 21.99], [-6.83, 2.36, 20.75], [-2.53, 0.84, 20.18], [-2.9, 5.67, 19.72], [-4.55, 1.57, 31.37], [-2.72, 3.15, 30.59], [-5.0, 3.93, 29.81], [-4.55, 1.57, 29.03], [-2.72, 3.15, 28.25], [-5.0, 3.93, 27.47], [-4.55, 1.57, 26.69], [-2.72, 3.15, 25.91], [-5.0, 3.93, 25.12], [-4.56, 1.57, 24.3], [-2.73, 3.15, 23.48], [-5.01, 3.93, 22.67], [-4.51, 1.55, 21.99], [-2.73, 3.15, 20.99], [-4.82, 4.13, 20.18], [-4.82, 1.73, 19.72], [-5.91, -2.38, 31.37], [-4.09, -0.8, 30.59], [-6.37, -0.01, 29.81], [-5.91, -2.38, 29.03], [-4.09, -0.8, 28.25], [-6.37, -0.01, 27.47], [-5.91, -2.38, 26.69], [-4.09, -0.8, 25.91], [-6.37, -0.01, 25.12], [-5.91, -2.38, 24.3], [-4.09, -0.8, 23.46], [-6.37, -0.01, 22.67], [-5.92, -2.33, 21.99], [-4.09, -0.8, 20.97], [-6.29, -0.26, 20.18], [-5.92, -2.7, 19.72]], "largest_force_eV_per_A": 0.077}, "run_times": ["structure search with the learned potential PET-MAD and D3 (90 atoms): 92 s on 16 vCPUs (Intel Xeon).", "r²SCAN+rVV10 relaxation of a slab in our DFT code, 6 runs (42 to 90 atoms): 164 to 4,570 s each on 16 vCPUs (AMD EPYC, Intel Xeon).", "r²SCAN+rVV10 single point of a slab in our DFT code, 2 runs (90 atoms): 373 to 629 s each on 60 vCPUs (AMD EPYC, Intel Xeon).", "r²SCAN+rVV10 single point of a slab in our DFT code, 3 runs (42 to 48 atoms): 80 to 340 s each on 16 vCPUs (AMD EPYC, Intel Xeon)."]}